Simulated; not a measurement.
{"formula": "YScCmSbO7", "space_group": "Imma", "property": "refractive index and optical absorption", "method": {"name": "r²SCAN by independent particles, moved to HSE06's gap, without excitons, local fields, phonons or spin–orbit coupling", "program": "dft", "known_error": "We have no test on magnets, and in our tests on 54 other crystals with direct gaps over 1.2 eV, it missed the refractive index measured below the gap by 3% on average."}, "notes": ["In a magnet one shift for all transitions is crude, and those within an ion's own shell, which colour many such crystals, are missing. If p, d or f levels of Cm and Sb form a band edge, spin–orbit coupling mixes them, which can brighten a weak or forbidden transition, though not one that parity forbids, and can shrink the spread between polarisations. r²SCAN misplaces the f levels of Cm, so the transitions from or to them are unreliable.", "Spin–orbit coupling, which is left out, narrows the band gap by an estimated 0.31 eV, and may move the onsets by as much.", "The onsets share the error of HSE06's gap. We have no test on such magnets, and in our tests on four magnetic dioxides of actinides HSE06 missed the measured gap by 0.3 eV on average.", "The remaining notes are on the crystal's structure and ground state.", "Nearly all the compounds of Cm from which the hull is built are copies of like elements' compounds, so a missing competing phase is likelier than usual.", "The gap in r²SCAN is typically 20 to 30% too narrow, by our tests.", "With spin–orbit coupling a gap in r²SCAN is usually too narrow, so it needn't be nearer the real one than the gap without.", "r²SCAN can choose the wrong magnetic order, or give one to a crystal that really has none."], "structure": {"cell": {"a": 7.355, "b": 7.441, "c": 10.399}, "sites": [["Y", "4c", 0.25, 0.25, 0.25], ["Sc", "4d", 0.25, 0.25, 0.75], ["Cm", "4a", 0, 0, 0], ["Sb", "4b", 0, 0, 0.5], ["O", "4e", 0, 0.25, 0.1359], ["O", "4e", 0, 0.25, 0.4305], ["O", "4e", 0, 0.25, 0.8453], ["O", "16j", 0.1974, 0.0293, 0.6263]], "relaxed_in": "r²SCAN", "starting_structure": "a guess, made by putting other elements into another crystal's structure, with its cell estimated from like compounds, by learned potentials and a fit to DFT's volumes"}, "values": {"refractive_index_at_long_wavelengths": 1.98, "electronic_permittivity": 3.91, "refractive_index_at_589_nm": 2.01, "refractive_index_at_589_nm_by_polarisation": {"along a": 2.02, "along b": 2.01, "along c": 2.01}, "birefringence_at_long_wavelengths": 0.011, "birefringence_at_589_nm": 0.011, "abbe_number": 43, "onset_of_direct_absorption_at_1_per_μm_eV": 4.88, "onset_above_band_gap_eV": 0.67, "onset_of_direct_absorption_at_10_per_μm_eV": 5.98, "direct_absorption_at_589_nm_per_μm": 0, "efficiency_of_an_ideal_solar_cell_0.5_μm_thick_by_direct_absorption_percent": 0.0}, "ground_state": {"method": "r²SCAN", "program": "dft", "energy_above_hull_meV_per_atom": 0, "magnetic_order": "antiferromagnetic"}, "notes_on_the_results": {"notes": ["Every transition is moved up by 1.35 eV, which makes the least direct gap 4.52 eV, as in HSE06. The band gap in HSE06 is 4.22 eV, and without phonons nothing is absorbed between the two.", "The transition across r²SCAN's least direct gap, at Γ, is weak: its Kane energy 2|p|²/m is 0.04 eV, as a mean over polarisations (0.00 along a, 0.11 along b and 0.00 along c). The first transition at that point whose mean Kane energy is 1 eV or more lies 1.43 eV higher.", "Direct absorption that is under 1 per μm, but can still matter in a thick piece, begins at the least direct gap of 4.52 eV.", "Some polarisation reaches 1 per μm at 4.75 eV, and at 5.13 eV all of them do, a spread of 0.37 eV. By axis, it is first reached at 4.90 eV along a, 4.75 eV along b and 5.13 eV along c.", "Up to 12 eV, the mean ε₂, smoothed by 0.1 eV, has peaks of 5.2 at 8.9 eV and 5.5 at 10.7 eV."]}, "run_times": {"this_property": ["HSE06 single point with band energies (22 atoms, 3×3×3 k-mesh, bands at 4 k-points, spin-polarised): 4.1 min on 16 vCPUs (AMD EPYC).", "r²SCAN single point with independent-particle optics, 2 runs (22 atoms, 5×5×5 k-mesh, spin-polarised): 1.7 min (1 k-point for the optics, 78 empty bands) and 15 min (107 empty bands, k·p interpolation between the k-points) on 16 vCPUs.", "Together these used 5.6 vCPU-hours."]}}